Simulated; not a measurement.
{"step": "N• + H₂ → N–H + H", "site": "a dangling bond on N, backed by three Ga", "place": "0.8 Å into the GaN from interface 2, the N face, (000-1), of GaN under Si₃N₄", "stack": "Si₃N₄ on the polar faces of GaN", "series": ["the step X• + H₂ → X–H + H (X is the site's own atom), at the dangling bonds in a stack of Si₃N₄ on the polar faces of GaN", "X• + H₂ → X–H + H (X is the site's own atom), at the dangling bond that H162 leaves in a stack of Si₃N₄ on the polar faces of Al₀.₂₅Ga₀.₇₅N, and in stacks of the same bonding, by the channel's share of Al"], "model": "The clean cell has 292 atoms and is 11.5 × 11.5 Å in the plane. It repeats 12 Å of GaN and 11 Å of amorphous Si₃N₄, with no vacuum. In the plane the GaN has r²SCAN's lattice constant (a = 3.184 Å). The film is one small network of about 3.0 g/cm³, which stands in for the glass. 10% of its atoms are H, which its band edges and permittivity leave out. Interface 1 has 13 Ga–N bonds to the film. Interface 2 has seven N–Si bonds to the film, with three threefold N atoms left unbonded to it. Both faces' bonding was chosen by counting electrons, to fill every bond and to offset the crystal's polarisation. In r²SCAN the highest filled level, which lies mostly on N in the film, is 0.4 eV over the channel's valence edge. The cell has one twofold N atom, five fourfold N atoms and one fivefold Si atom. The cell is one of 48 networks that were annealed by switching bonds under a model of springs, with 21 H atoms on chosen sorts of site. The learned potential PET-MAD relaxed the lowest, and r²SCAN chose among eight for a low energy, a clean gap, a small field in the channel and a usual density. The cell was aged until 47 anneals and pushes with PET-MAD proposed nothing that r²SCAN put 0.01 eV lower. r²SCAN then relaxed its atoms and its period. A real interface has many local structures, and this is only one.", "method": "Plane-wave PAW DFT in our DFT code, with waves that fade out about a cutoff of 510 eV and end at 561, the one k-point (¼, ¼, ¼) and 0.01 eV of Gaussian smearing. A model of springs sketched routes for this step, with its possible partners and the sides from which they meet. PET-MAD and another learned potential followed those, and proposed 3 routes. The meta-GGA r²SCAN took a single point at each one's top, and relaxed the ends of each, with all atoms free in a fixed lattice. It ran a climbing-image nudged elastic band of five inner images on 1 of them. That path dipped under an end, so it was run again from the dip. The screened hybrid HSE06 then relaxed that route's ends and band again. The values in the double range-separated hybrid HISS and the long-range corrected hybrid LC-ωPBE are single points on HSE06's structures. The values in r²SCAN+rVV10 and the GGA RPBE are single points on r²SCAN's structures. The periodic images of each stage's fitted dipole are removed by this study's own model of layered dielectrics. Every functional's start, top and end were solved with a search for lower electronic states. This is one step at one site of one model, and another mechanism can be lower. The energies have no vibrations, tunnelling or temperature.", "known_errors": "Against 10 measured activation energies of H₂'s reaction with dangling bonds and of the H's loss, with zero-point terms, HSE06 was 0.35 eV off on average (16% of their size). That missed our marks, but beat predicting no change between like cases. The others' mean misses were: HISS 0.36 eV (17%), r²SCAN 0.39 eV (18%). At the Si and Ge of a channel, its barriers counted from H₂ in the gas were on average 0.33 eV too low (21%), and its energies to free an H atom 0.48 eV too high (18%). Some of the measured barriers count from H₂ dissolved in the oxide, which could move that first error by 0.1 eV (6%) either way. Those are all in Si, SiGe, SiC or SiO₂, and no other material's, passivant's or step's energy was checked. In 162 cases drawn at random, a wider search from another seed found a top over 0.1 eV lower in r²SCAN for 11, by up to 1.05 eV (65% of its barrier). In 124 cases, VASP's r²SCAN barrier on the same structures differed by 0.01 eV on average (0.9%). A site alone was relaxed once from the clean stack's structure, with no search for lower forms. ", "notes": ["In HSE06 and r²SCAN the H that is given off ends bonded to N173, and not as a free atom.", "In r²SCAN the start lies under 0.03 eV below the top, and so is hardly a minimum.", "In r²SCAN another route's start, with the reactants placed otherwise, lies 0.08 eV under this one's, so the barrier from there is that much higher.", "In r²SCAN another route's end, with the products placed otherwise, lies 0.46 eV under this one's, so the barrier from there is that much higher.", "In HSE06, HISS, LC-ωPBE, r²SCAN, r²SCAN+rVV10 and RPBE the end has an electron in the stack's own bands, or on atoms further from the site. Its energy then may depend on this thin cell, so no barrier or reaction energy uses it.", "In RPBE the top's final energy lies 0.02 eV under an end's, which stands for it."], "conventions": "The reaction energy is the end's less the start's. Each is this route's own local minimum, with the reactants or the products side by side, and their lowest form can lie well under it. Atoms keep their numbers in the clean stack, but for added ones and the site's own H, which follow those, and z runs across the layers. Each near atom is given in one periodic image, so a bond may cross the cell's edge. An IAO charge is an atom's charge in our DFT code's intrinsic atomic orbitals.", "bonds_in_HSE06": {"broken": ["H293–H294"], "formed": ["N15–H293", "N173–H294"]}, "barrier_eV": {"HSE06": 0.07, "HISS": 0.17, "LC-ωPBE": 0.19, "r²SCAN": 0.0, "r²SCAN+rVV10": 0.0, "RPBE": 0.0}, "eV over the neutral dangling bond alone and H₂ in the gas": {"start": {"HSE06": 0.36, "HISS": 0.27, "LC-ωPBE": 0.29, "r²SCAN": 0.36, "r²SCAN+rVV10": 0.24, "RPBE": 0.78}, "top": {"HSE06": 0.43, "HISS": 0.45, "LC-ωPBE": 0.49, "r²SCAN": 0.36, "r²SCAN+rVV10": 0.24, "RPBE": 0.78}}, "eV over the neutral passivated site alone and a free H atom": {"start": {"HSE06": 0.69, "HISS": 0.63, "LC-ωPBE": 0.72, "r²SCAN": 0.46, "r²SCAN+rVV10": 0.38, "RPBE": 0.73}, "top": {"HSE06": 0.76, "HISS": 0.81, "LC-ωPBE": 0.91, "r²SCAN": 0.46, "r²SCAN+rVV10": 0.38, "RPBE": 0.73}}, "reaction_energy_between_the_separated_parts_eV": {"HSE06": -0.32, "HISS": -0.36, "LC-ωPBE": -0.42, "r²SCAN": -0.1, "r²SCAN+rVV10": -0.14, "RPBE": 0.05}, "agreement_of_the_functionals": {"spread_of_the_barrier": "0.19 eV, where HSE06's barrier is 0.07 eV"}, "paths": {"HSE06": {"distance_along_it_angstrom": [0.0, 0.72, 1.39, 2.02, 2.93, 3.73, 4.59], "uncorrected_energy_eV": [0.0, 0.04, 0.07, -0.43, -0.63, -1.75, -1.95], "lengths_angstrom": {"N15–H293": [2.28, 2.05, 1.54, 1.04, 1.03, 1.02, 1.02], "N173–H294": [3.07, 3.16, 2.78, 2.41, 1.72, 1.01, 1.01], "H293–H294": [0.75, 0.75, 0.8, 1.42, 1.55, 1.75, 1.92]}}, "r²SCAN": {"distance_along_it_angstrom": [0.0, 0.19, 0.76, 1.49, 2.08, 2.72, 3.38], "uncorrected_energy_eV": [0.0, 0.0, -0.39, -0.53, -0.97, -1.83, -1.96], "lengths_angstrom": {"N15–H293": [1.71, 1.59, 1.04, 1.05, 1.03, 1.02, 1.02], "N173–H294": [2.97, 2.82, 2.62, 1.91, 1.24, 1.01, 1.01], "H293–H294": [0.77, 0.79, 1.42, 1.41, 1.59, 1.74, 1.92]}}}, "hydrogen's_vibrations_in_r²SCAN": {"moving_atoms_with_all_others_held": ["H293", "H294"], "harmonic_modes_per_cm": {"start": [253, 278, 483, 555, 680, 3687], "top": [160, 314, 462, 653, 802, 3234], "end": [515, 895, 962, 1165, 3291, 3412], "H₂ in the gas": [4437]}, "note": "The top's unstable mode needs atoms that are held here, so it isn't among these, and the top's zero-point term keeps a mode too many.", "zero_point_energy_to_add_eV": {"barrier": {"H": -0.019, "D": -0.014}, "top_over_H₂_in_the_gas": {"H": 0.07, "D": 0.05}, "reverse_barrier": {"H": -0.286, "D": -0.202}, "reaction_energy": {"H": 0.267, "D": 0.189}}}, "rates": {"about": "Estimates as (kT/h) exp(−barrier/kT), with any zero-point term above, and with no entropy or tunnelling. They are for atoms that already lie as at that end, so the supply of a reactant isn't in them. A barrier under 0.15 eV has none, nor has a path with no top between its ends, or an end that is held or that lies over a dip. The isotope ratio is from the harmonic partition functions of the modes above. An error of 0.1 eV is a factor of 18 at 125 °C, and of 6 at 400 °C.", "forward at 125 °C": {"log10_per_second": {"HISS": 11.0, "LC-ωPBE": 10.8}, "spread_in_decades": 0.2, "rate_over_that_with_D_for_every_moving_H": 1.2}, "forward at 400 °C": {"log10_per_second": {"HISS": 12.0, "LC-ωPBE": 11.9}, "spread_in_decades": 0.1, "rate_over_that_with_D_for_every_moving_H": 1.1}}, "electrons_in_HSE06": {"gap of GaN, eV": 3.21, "start": {"iao_charges": {"H293": 0.04, "H294": -0.02, "N15": -0.59}, "hirshfeld_spins": {"N15": 0.74}, "localised orbitals over the valence edge of GaN": [{"eV": 2.19, "spin": "down", "filling": 0.0, "largest_shares": {"N15": 0.65}}]}, "top": {"iao_charges": {"H293": 0.06, "H294": 0.02, "N15": -0.66}, "hirshfeld_spins": {"N15": 0.58, "H294": 0.15}, "localised orbitals over the valence edge of GaN": [{"eV": 2.11, "spin": "down", "filling": 0.0, "largest_shares": {"N15": 0.48, "H294": 0.17, "H293": 0.08}}]}, "end": {"iao_charges": {"H293": 0.28, "H294": 0.28, "N15": -0.84}, "hirshfeld_spins": {"Si221": 0.03, "Ga25": 0.02, "Ga30": 0.02, "N9": 0.02}}}, "ends_in_HSE06": {"start": [{"atom": "H293", "bonds_angstrom": {"H294": 0.753}}, {"atom": "H294", "bonds_angstrom": {"H293": 0.753}}, {"atom": "N15", "bonds_angstrom": {"Ga29": 1.9, "Ga30": 1.919, "Ga22": 1.932}, "bond_angles_degrees": [114.7, 116.9, 120.9]}], "end": [{"atom": "H293", "bonds_angstrom": {"N15": 1.019}}, {"atom": "H294", "bonds_angstrom": {"N173": 1.011}}, {"atom": "N15", "bonds_angstrom": {"H293": 1.019, "Ga29": 1.943, "Ga30": 1.962, "Ga22": 1.986}, "bond_angles_degrees": [100.8, 108.4, 109.0, 109.8, 112.3, 115.4]}]}, "near_atoms_in_HSE06_angstrom": {"start": {"H294": [-0.03, 0.71, 0.31], "H293": [-0.62, 0.27, 0.15], "H172": [0.4, 1.07, -1.62], "H176": [0.91, -1.41, -1.14], "N171": [0.76, 0.28, -2.16], "N15": [-0.47, -0.22, 2.37], "N173": [-2.55, -0.91, -0.3], "H164": [2.68, -0.97, 1.13], "Ga22": [1.35, 0.34, 2.75], "N251": [-0.16, 2.78, -1.51], "Si230": [-2.03, -2.26, -1.17], "Ga30": [-1.79, 1.15, 2.63], "Si221": [-1.34, 3.08, -0.13], "Ga29": [-0.88, -2.05, 2.65], "N1": [1.72, 2.05, 2.16], "N183": [-2.78, 2.1, -0.48], "Si204": [-3.46, 0.45, -0.72], "N9": [-1.29, 2.85, 1.75], "H174": [-2.76, -2.33, 1.22], "N246": [-1.17, -3.61, -0.28], "H161": [-3.75, 0.45, 1.32], "N13": [-2.71, -2.5, 2.22], "N14": [-3.59, 0.55, 2.31], "N37": [1.3, 0.28, 4.71], "N45": [-1.8, 1.1, 4.62], "Ga27": [-4.0, -1.23, 2.86], "N44": [-0.9, -2.02, 4.63], "Ga60": [-0.48, -0.2, 5.28]}, "top, those over 0.1 Å from the start": {"H294": [0.0, 0.0, 0.0], "H293": [-0.22, -0.1, 0.76]}, "end, those over 0.1 Å from the start": {"H294": [-2.05, -0.75, 0.52], "H293": [-0.31, -0.16, 1.07], "N171": [0.74, 0.27, -2.05], "N15": [-0.46, -0.22, 2.07], "Si204": [-3.52, 0.58, -0.76], "H174": [-2.78, -2.52, 1.21]}}, "run_times": ["r²SCAN relaxation in our DFT code (292 atoms): 60 s on 16 vCPUs (AMD EPYC).", "r²SCAN single point with a search for lower states in our DFT code, 4 runs (291 to 293 atoms): 124 to 513 s each on 16 vCPUs (AMD EPYC, AMD EPYC 9755, Intel Xeon 6975P-C).", "sketches of the reaction's routes from a model of springs: 3 s on 2 vCPUs (Intel Xeon).", "searches for saddles and their ends with a learned potential, and not DFT (293 atoms): 89 s on one shared H100.", "r²SCAN single point in our DFT code, 3 runs (293 atoms): 145 to 182 s each on 16 vCPUs (Intel Xeon).", "r²SCAN relaxation of a reaction's end in our DFT code, 9 runs (291 to 293 atoms): 176 to 642 s each on 16 vCPUs (AMD EPYC, AMD EPYC 9755, Intel Xeon).", "search of the reaction's routes with the learned potential PET-MAD (293 atoms): 1,126 s on 16 vCPUs (Intel Xeon).", "r²SCAN elastic band in our DFT code, 2 runs (293 atoms): 1,415 to 3,500 s each on 32 vCPUs (AMD EPYC, Intel Xeon).", "r²SCAN single point with a search for lower states in our DFT code (293 atoms): 15 s on one H100.", "HSE06 relaxation in our DFT code (292 atoms): 520 s on 16 vCPUs (AMD EPYC).", "HSE06 single point with a search for lower states in our DFT code, 4 runs (292 to 293 atoms): 599 to 2,077 s each on 32 vCPUs (AMD EPYC, AMD EPYC 9755, Intel Xeon).", "HSE06 relaxation of a reaction's end in our DFT code, 2 runs (293 atoms): 25 to 47 s each on one H100.", "HSE06 elastic band in our DFT code (293 atoms): 295 s on one H100.", "HSE06 relaxation of a reaction's end in our DFT code (291 atoms): 1,767 s on 32 vCPUs (Intel Xeon).", "HSE06 single point with a search for lower states in our DFT code (291 atoms): 40 s on one H100.", "HISS single point with a search for lower states in our DFT code, 3 runs (291 to 293 atoms): 52 to 57 s each on one H100.", "HISS single point with a search for lower states in our DFT code, 2 runs (292 to 293 atoms): 620 to 2,064 s each on 32 vCPUs (AMD EPYC, AMD EPYC 9755).", "RPBE single point with a search for lower states in our DFT code, 5 runs (291 to 293 atoms): 113 to 521 s each on 16 vCPUs (AMD EPYC, AMD EPYC 9755, Intel Xeon 6975P-C).", "r²SCAN+rVV10 single point with a search for lower states in our DFT code, 5 runs (291 to 293 atoms): 159 to 723 s each on 16 vCPUs (AMD EPYC, Intel Xeon 6975P-C, Intel Xeon Platinum 8259CL, Intel Xeon Platinum 8488C).", "LC-ωPBE single point with a search for lower states in our DFT code, 3 runs (293 atoms): 3,406 to 7,769 s each on 32 vCPUs (AMD EPYC 9755, Intel Xeon).", "LC-ωPBE single point with a search for lower states in our DFT code (292 atoms): 79 s on one H200.", "LC-ωPBE single point with a search for lower states in our DFT code (291 atoms): 90 s on one H100.", "r²SCAN displacements of hydrogen in our DFT code, 3 runs (293 atoms): 1,247 to 1,748 s each on 16 vCPUs (AMD EPYC 9755, Intel Xeon, Intel Xeon 6975P-C)."]}